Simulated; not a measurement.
{"material": "amorphous Hf₀.₉Tm₀.₁O₁.₉₅ on 4H-SiC", "family": "amorphous insulators on GaN and silicon carbide", "design": {"channel": "4H-SiC", "host": "Hf", "guest": "Tm", "share": 0.1, "nitrogen": 0}, "what": "one periodic stack of amorphous Hf₀.₉Tm₀.₁O₁.₉₅ and 4H-SiC(0001), with two interfaces", "formula": "Hf32Tm4C120H24O82Si120", "method": "Quenched from the melt with the learned potential PET-MAD, and partly relaxed in r²SCAN (our DFT code) with the channel's inner planes held. The barriers use this stack's line-up, HSE06 edges for the channel, and dielectric-dependent PBE0 edges for the vibrating glass. The channel is two mirrored halves, whose backs are capped with hydrogen and face each other across a gap.", "check_against_measurements": {"summary": "Barriers for holes were compared with 18 photoemission values from three groups, mostly of simple oxides on GaN. A change of insulator within one group's values was 0.63 eV off, against 1.03 eV for predicting no change, but among the metal oxides alone it was hardly better than predicting no change. Barriers for electrons failed the same check (1.6 eV off, no better than no change), and oxynitrides, the interface's own dipole and the other properties are unchecked.", "properties": {"barrier for holes": {"bar": "missed, with an error in a change of 0.63 eV, where 0.5 was allowed and predicting no change gives 1.03", "least_change_taken_as_resolved": "0.65 eV"}}, "failed": {"barrier for electrons": "an error in a change of 1.63 eV, against a bar of 0.50 and 1.60 for predicting no change"}}, "known_limit": "Against 12 measured cases on GaN and SiC, ten of this method's conduction edges were within about 0.8 eV, as often high as low. MgO's was about 3 eV too low, and that of an oxide of Al and Ti 1.5 eV too high. So a change in the barrier for electrons between insulators was no better than predicting none. Where our DFT code holds a lanthanide's 4f shell in the core, it uses pslibrary's PAW files with an added f projector. That projector was set by agreement with VASP, so a repeat in VASP isn't wholly independent.", "caveats": ["The learned potential treated Tm as Lu. DFT has Tm with its 4f shell in the core, so the edges leave out any 4f levels.", "By our own rule, a cell is partly crystallised if its cations' strongest Bragg peak is over half a perfect crystal's. Glassy ones have 0.15 to 0.4 of it, and some lie between.", "The hybrid's gaps of these glasses can miss those of real films by about 2 eV either way. Silica's is 9.9 eV against a measured 8.9 (Afanas'ev and Stesmans, 2000), and MgO's barriers on GaN are 2.3 eV for holes and 0.1 for electrons, against a measured 1.2 and 2.8 (Supardan and colleagues, 2019)."], "against_photoemission": "This very pair wasn't compared. In the check's HfO₂ on 4H-SiC, the insulator's conduction edge over the channel's valence edge is 0.23 eV above one group's measured value, and the barrier for holes is 0.57 eV above one group's measured value. This design may miss by another amount.", "quench_ps": 13.8, "partly_crystallised": false, "strongest_bragg_peak_of_the_cations": 0.189, "barriers_ev": {"electrons": 0.595, "holes": 2.392}, "r2scan_gap_at_one_k_point_ev": 2.807, "largest_force_left_ev_angstrom": 0.107, "structure_from_learned_potential": {"lattice_angstrom": [[9.228, 5.328, 0.0], [-9.228, 5.328, 0.0], [0.0, 0.0, 45.527]], "sites_fractional": [["Si", 0.9941, 0.4967, 0.601], ["Si", 0.164, 0.837, 0.6013], ["Si", 0.9982, 0.0022, 0.6021], ["Si", 0.1646, 0.3338, 0.6016], ["Si", 0.3308, 0.667, 0.6018], ["Si", 0.3334, 0.1708, 0.6028], ["Si", 0.4992, 0.5025, 0.6021], ["Si", 0.6656, 0.8349, 0.6037], ["Si", 0.4941, 0.9986, 0.6028], ["Si", 0.6671, 0.3367, 0.6033], ["Si", 0.8357, 0.6706, 0.6019], ["Si", 0.8285, 0.1664, 0.6046], ["C", 0.1635, 0.667, 0.5887], ["C", 0.3315, 0.0024, 0.5883], ["C", 0.1663, 0.1682, 0.5884], ["C", 0.3325, 0.5018, 0.5882], ["C", 0.4977, 0.8338, 0.5888], ["C", 0.5011, 0.3363, 0.5887], ["C", 0.667, 0.6688, 0.5889], ["C", 0.831, 0.0018, 0.5892], ["C", 0.6626, 0.1673, 0.5897], ["C", 0.8307, 0.5008, 0.5881], ["C", 0.999, 0.836, 0.5876], ["C", 0.996, 0.3313, 0.5883], ["Si", 0.1662, 0.6667, 0.5467], ["Si", 0.3332, 0.0007, 0.5468], ["Si", 0.1666, 0.1668, 0.5469], ["Si", 0.3334, 0.5005, 0.5467], ["Si", 0.4998, 0.8335, 0.5471], ["Si", 0.5005, 0.3338, 0.547], ["Si", 0.6668, 0.6672, 0.5471], ["Si", 0.8327, 0.0005, 0.5474], ["Si", 0.6659, 0.1668, 0.5475], ["Si", 0.8323, 0.4997, 0.5466], ["Si", 0.9997, 0.8339, 0.5465], ["Si", 0.9987, 0.3322, 0.5469], ["C", 0.1667, 0.5, 0.5329], ["C", 0.3333, 0.8333, 0.5329], ["C", 0.1667, 1.0, 0.5329], ["C", 0.3333, 0.3333, 0.5329], ["C", 0.5, 0.6667, 0.5329], ["C", 0.5, 0.1667, 0.5329], ["C", 0.6667, 0.5, 0.5329], ["C", 0.8333, 0.8333, 0.5329], ["C", 0.6667, 1.0, 0.5329], ["C", 0.8333, 0.3333, 0.5329], ["C", 0.0, 0.6667, 0.5329], ["C", 0.0, 0.1667, 0.5329], ["Si", 0.1667, 0.5, 0.4913], ["Si", 0.3333, 0.8333, 0.4913], ["Si", 0.1667, 1.0, 0.4913], ["Si", 0.3333, 0.3333, 0.4913], ["Si", 0.5, 0.6667, 0.4913], ["Si", 0.5, 0.1667, 0.4913], ["Si", 0.6667, 0.5, 0.4913], ["Si", 0.8333, 0.8333, 0.4913], ["Si", 0.6667, 1.0, 0.4913], ["Si", 0.8333, 0.3333, 0.4913], ["Si", 0.0, 0.6667, 0.4913], ["Si", 0.0, 0.1667, 0.4913], ["C", 0.1667, 0.6667, 0.4775], ["C", 0.3333, 0.0, 0.4775], ["C", 0.1667, 0.1667, 0.4775], ["C", 0.3333, 0.5, 0.4775], ["C", 0.5, 0.8333, 0.4775], ["C", 0.5, 0.3333, 0.4775], ["C", 0.6667, 0.6667, 0.4775], ["C", 0.8333, 0.0, 0.4775], ["C", 0.6667, 0.1667, 0.4775], ["C", 0.8333, 0.5, 0.4775], ["C", 0.0, 0.8333, 0.4775], ["C", 0.0, 0.3333, 0.4775], ["Si", 0.1667, 0.6667, 0.436], ["Si", 0.3333, 0.0, 0.436], ["Si", 0.1667, 0.1667, 0.436], ["Si", 0.3333, 0.5, 0.436], ["Si", 0.5, 0.8333, 0.436], ["Si", 0.5, 0.3333, 0.436], ["Si", 0.6667, 0.6667, 0.436], ["Si", 0.8333, 0.0, 0.436], ["Si", 0.6667, 0.1667, 0.436], ["Si", 0.8333, 0.5, 0.436], ["Si", 0.0, 0.8333, 0.436], ["Si", 0.0, 0.3333, 0.436], ["C", 1.0, 0.5, 0.4223], ["C", 0.1667, 0.8333, 0.4223], ["C", 0.0, 0.0, 0.4223], ["C", 0.1667, 0.3333, 0.4223], ["C", 0.3333, 0.6667, 0.4223], ["C", 0.3333, 0.1667, 0.4223], ["C", 0.5, 0.5, 0.4223], ["C", 0.6667, 0.8333, 0.4223], ["C", 0.5, 1.0, 0.4223], ["C", 0.6667, 0.3333, 0.4223], ["C", 0.8333, 0.6667, 0.4223], ["C", 0.8333, 0.1667, 0.4223], ["Si", 1.0, 0.5, 0.3807], ["Si", 0.1667, 0.8333, 0.3807], ["Si", 0.0, 0.0, 0.3807], ["Si", 0.1667, 0.3333, 0.3807], ["Si", 0.3333, 0.6667, 0.3807], ["Si", 0.3333, 0.1667, 0.3807], ["Si", 0.5, 0.5, 0.3807], ["Si", 0.6667, 0.8333, 0.3807], ["Si", 0.5, 1.0, 0.3807], ["Si", 0.6667, 0.3333, 0.3807], ["Si", 0.8333, 0.6667, 0.3807], ["Si", 0.8333, 0.1667, 0.3807], ["C", 0.1667, 0.6667, 0.3669], ["C", 0.3333, 0.0, 0.3669], ["C", 0.1667, 0.1667, 0.3669], ["C", 0.3333, 0.5, 0.3669], ["C", 0.5, 0.8333, 0.3669], ["C", 0.5, 0.3333, 0.3669], ["C", 0.6667, 0.6667, 0.3669], ["C", 0.8333, 0.0, 0.3669], ["C", 0.6667, 0.1667, 0.3669], ["C", 0.8333, 0.5, 0.3669], ["C", 0.0, 0.8333, 0.3669], ["C", 0.0, 0.3333, 0.3669], ["H", 0.1667, 0.6667, 0.3434], ["H", 0.3333, 0.0, 0.3434], ["H", 0.1667, 0.1667, 0.3434], ["H", 0.3333, 0.5, 0.3434], ["H", 0.5, 0.8333, 0.3434], ["H", 0.5, 0.3333, 0.3434], ["H", 0.6667, 0.6667, 0.3434], ["H", 0.8333, 0.0, 0.3434], ["H", 0.6667, 0.1667, 0.3434], ["H", 0.8333, 0.5, 0.3434], ["H", 0.0, 0.8333, 0.3434], ["H", 0.0, 0.3333, 0.3434], ["Si", 0.0048, 0.5009, 0.9997], ["Si", 0.1715, 0.8361, 0.0019], ["Si", 0.0017, 1.0, 0.0002], ["Si", 0.1709, 0.3354, 0.9998], ["Si", 0.3358, 0.6726, 0.9984], ["Si", 0.336, 0.1659, 0.0], ["Si", 0.5067, 0.5043, 0.9996], ["Si", 0.669, 0.8349, 0.0001], ["Si", 0.5036, 0.0035, 0.9996], ["Si", 0.6656, 0.3335, 0.0017], ["Si", 0.8355, 0.671, 0.0003], ["Si", 0.8396, 0.1723, 0.9986], ["C", 0.169, 0.6677, 0.0139], ["C", 0.3381, 0.0022, 0.0146], ["C", 0.169, 0.1668, 0.0132], ["C", 0.3378, 0.5051, 0.0123], ["C", 0.5026, 0.8362, 0.0131], ["C", 0.4992, 0.3341, 0.0144], ["C", 0.6704, 0.6707, 0.0146], ["C", 0.836, 0.0029, 0.0129], ["C", 0.6705, 0.1681, 0.0134], ["C", 0.8363, 0.5023, 0.0129], ["C", 0.0028, 0.835, 0.0143], ["C", 0.0039, 0.3358, 0.0141], ["Si", 0.1672, 0.6663, 0.0553], ["Si", 0.3346, 0.0007, 0.0556], ["Si", 0.167, 0.1667, 0.0551], ["Si", 0.3341, 0.5013, 0.0546], ["Si", 0.5002, 0.8336, 0.055], ["Si", 0.4993, 0.3333, 0.0555], ["Si", 0.6672, 0.6674, 0.0555], ["Si", 0.8338, 0.0007, 0.0549], ["Si", 0.6673, 0.1665, 0.0551], ["Si", 0.8341, 0.5005, 0.0551], ["Si", 0.0001, 0.8336, 0.0556], ["Si", 0.0005, 0.3337, 0.0552], ["C", 0.1667, 0.5, 0.069], ["C", 0.3333, 0.8333, 0.069], ["C", 0.1667, 1.0, 0.069], ["C", 0.3333, 0.3333, 0.069], ["C", 0.5, 0.6667, 0.069], ["C", 0.5, 0.1667, 0.069], ["C", 0.6667, 0.5, 0.069], ["C", 0.8333, 0.8333, 0.069], ["C", 0.6667, 1.0, 0.069], ["C", 0.8333, 0.3333, 0.069], ["C", 0.0, 0.6667, 0.069], ["C", 0.0, 0.1667, 0.069], ["Si", 0.1667, 0.5, 0.1106], ["Si", 0.3333, 0.8333, 0.1106], ["Si", 0.1667, 1.0, 0.1106], ["Si", 0.3333, 0.3333, 0.1106], ["Si", 0.5, 0.6667, 0.1106], ["Si", 0.5, 0.1667, 0.1106], ["Si", 0.6667, 0.5, 0.1106], ["Si", 0.8333, 0.8333, 0.1106], ["Si", 0.6667, 1.0, 0.1106], ["Si", 0.8333, 0.3333, 0.1106], ["Si", 0.0, 0.6667, 0.1106], ["Si", 0.0, 0.1667, 0.1106], ["C", 0.1667, 0.6667, 0.1245], ["C", 0.3333, 0.0, 0.1245], ["C", 0.1667, 0.1667, 0.1245], ["C", 0.3333, 0.5, 0.1245], ["C", 0.5, 0.8333, 0.1245], ["C", 0.5, 0.3333, 0.1245], ["C", 0.6667, 0.6667, 0.1245], ["C", 0.8333, 0.0, 0.1245], ["C", 0.6667, 0.1667, 0.1245], ["C", 0.8333, 0.5, 0.1245], ["C", 0.0, 0.8333, 0.1245], ["C", 0.0, 0.3333, 0.1245], ["Si", 0.1667, 0.6667, 0.1659], ["Si", 0.3333, 0.0, 0.1659], ["Si", 0.1667, 0.1667, 0.1659], ["Si", 0.3333, 0.5, 0.1659], ["Si", 0.5, 0.8333, 0.1659], ["Si", 0.5, 0.3333, 0.1659], ["Si", 0.6667, 0.6667, 0.1659], ["Si", 0.8333, 0.0, 0.1659], ["Si", 0.6667, 0.1667, 0.1659], ["Si", 0.8333, 0.5, 0.1659], ["Si", 0.0, 0.8333, 0.1659], ["Si", 0.0, 0.3333, 0.1659], ["C", 1.0, 0.5, 0.1796], ["C", 0.1667, 0.8333, 0.1796], ["C", 0.0, 0.0, 0.1796], ["C", 0.1667, 0.3333, 0.1796], ["C", 0.3333, 0.6667, 0.1796], ["C", 0.3333, 0.1667, 0.1796], ["C", 0.5, 0.5, 0.1796], ["C", 0.6667, 0.8333, 0.1796], ["C", 0.5, 1.0, 0.1796], ["C", 0.6667, 0.3333, 0.1796], ["C", 0.8333, 0.6667, 0.1796], ["C", 0.8333, 0.1667, 0.1796], ["Si", 1.0, 0.5, 0.2212], ["Si", 0.1667, 0.8333, 0.2212], ["Si", 0.0, 0.0, 0.2212], ["Si", 0.1667, 0.3333, 0.2212], ["Si", 0.3333, 0.6667, 0.2212], ["Si", 0.3333, 0.1667, 0.2212], ["Si", 0.5, 0.5, 0.2212], ["Si", 0.6667, 0.8333, 0.2212], ["Si", 0.5, 1.0, 0.2212], ["Si", 0.6667, 0.3333, 0.2212], ["Si", 0.8333, 0.6667, 0.2212], ["Si", 0.8333, 0.1667, 0.2212], ["C", 0.1667, 0.6667, 0.2351], ["C", 0.3333, 0.0, 0.2351], ["C", 0.1667, 0.1667, 0.2351], ["C", 0.3333, 0.5, 0.2351], ["C", 0.5, 0.8333, 0.2351], ["C", 0.5, 0.3333, 0.2351], ["C", 0.6667, 0.6667, 0.2351], ["C", 0.8333, 0.0, 0.2351], ["C", 0.6667, 0.1667, 0.2351], ["C", 0.8333, 0.5, 0.2351], ["C", 0.0, 0.8333, 0.2351], ["C", 0.0, 0.3333, 0.2351], ["H", 0.1667, 0.6667, 0.2586], ["H", 0.3333, 0.0, 0.2586], ["H", 0.1667, 0.1667, 0.2586], ["H", 0.3333, 0.5, 0.2586], ["H", 0.5, 0.8333, 0.2586], ["H", 0.5, 0.3333, 0.2586], ["H", 0.6667, 0.6667, 0.2586], ["H", 0.8333, 0.0, 0.2586], ["H", 0.6667, 0.1667, 0.2586], ["H", 0.8333, 0.5, 0.2586], ["H", 0.0, 0.8333, 0.2586], ["H", 0.0, 0.3333, 0.2586], ["O", 0.8117, 0.1661, 0.6401], ["O", 0.4769, 0.9846, 0.6393], ["O", 0.465, 0.6575, 0.9127], ["Hf", 0.7687, 0.6812, 0.7237], ["O", 0.3285, 0.0698, 0.9098], ["Hf", 0.1571, 0.98, 0.9358], ["O", 0.8293, 0.6779, 0.9641], ["O", 0.3992, 0.2082, 0.803], ["Hf", 0.0242, 0.3277, 0.9359], ["O", 0.3394, 0.6563, 0.803], ["O", 0.1997, 0.9503, 0.8575], ["O", 0.5328, 0.1803, 0.8631], ["Hf", 0.6776, 0.503, 0.9368], ["O", 0.7394, 0.666, 0.9096], ["Hf", 0.137, 0.4716, 0.6648], ["O", 0.1134, 0.2074, 0.8471], ["Hf", 0.1079, 0.2143, 0.7927], ["O", 0.0612, 0.0068, 0.8028], ["Hf", 0.7457, 0.2329, 0.8828], ["O", 0.3547, 0.3171, 0.6984], ["Hf", 0.3067, 0.8197, 0.6672], ["O", 0.4926, 0.8773, 0.6913], ["O", 0.6514, 0.8599, 0.7728], ["O", 0.1093, 0.6406, 0.6799], ["O", 0.5806, 0.5006, 0.8043], ["O", 0.3361, 0.6981, 0.9622], ["O", 0.8596, 0.9076, 0.8457], ["Hf", 0.4943, 0.8632, 0.8024], ["O", 0.7357, 0.1049, 0.7199], ["O", 0.6689, 0.8369, 0.9636], ["O", 0.9008, 0.3737, 0.8556], ["O", 0.3169, 0.5516, 0.6905], ["O", 0.0096, 0.9908, 0.9059], ["O", 0.4957, 0.5009, 0.6385], ["Hf", 0.2402, 0.3866, 0.7216], ["Hf", 0.887, 0.3062, 0.7301], ["Hf", 0.0816, 0.3642, 0.8673], ["O", 0.8426, 0.3569, 0.7712], ["O", 0.5338, 0.5141, 0.9648], ["O", 0.5702, 0.0505, 0.9071], ["Hf", 0.8733, 0.5505, 0.669], ["O", 0.8572, 0.189, 0.963], ["Tm", 0.1373, 0.5303, 0.7838], ["O", 0.4752, 0.2273, 0.7467], ["O", 0.2834, 0.8905, 0.8014], ["O", 0.1022, 0.0633, 0.6994], ["Hf", 0.2995, 0.1139, 0.7155], ["Hf", 0.0599, 0.9168, 0.67], ["O", 0.1681, 0.3318, 0.9643], ["Hf", 0.8151, 0.2372, 0.8132], ["O", 0.0202, 0.6362, 0.7741], ["Hf", 0.0558, 0.0121, 0.8618], ["O", 0.9305, 0.7366, 0.695], ["O", 0.6793, 0.5128, 0.7522], ["Hf", 0.5325, 0.3209, 0.8346], ["Hf", 0.5144, 0.8468, 0.9322], ["O", 0.6642, 0.5344, 0.6867], ["O", 0.4833, 0.3586, 0.9186], ["Hf", 0.5135, 0.1786, 0.9337], ["Tm", 0.5356, 0.6728, 0.6701], ["O", 0.5979, 0.0909, 0.7985], ["Hf", 0.0925, 0.8487, 0.7835], ["Tm", 0.6691, 0.8927, 0.8644], ["O", 0.4968, 0.1791, 0.6895], ["Tm", 0.6479, 0.1201, 0.671], ["O", 0.6085, 0.7656, 0.8237], ["Hf", 0.4976, 0.3379, 0.666], ["O", 0.6555, 0.8261, 0.6391], ["O", 0.4064, 0.5216, 0.7466], ["O", 0.0555, 0.7809, 0.9187], ["O", 0.7082, 0.9108, 0.9105], ["O", 0.0464, 0.3614, 0.8145], ["O", 0.8861, 0.7211, 0.8092], ["O", 0.9801, 0.4852, 0.6374], ["O", 0.7136, 0.3467, 0.914], ["O", 0.9114, 0.2173, 0.8992], ["Hf", 0.8201, 0.8743, 0.7988], ["O", 0.3473, 0.1873, 0.6384], ["O", 0.3211, 0.6642, 0.6389], ["O", 0.0204, 0.5019, 0.9632], ["O", 0.8564, 0.6755, 0.6377], ["O", 0.3302, 0.8136, 0.9087], ["O", 0.0015, 0.9974, 0.6376], ["O", 0.4886, 0.4505, 0.8594], ["O", 0.883, 0.0995, 0.794], ["O", 0.4657, 0.8788, 0.8483], ["O", 0.0825, 0.3568, 0.7548], ["O", 0.1774, 0.8409, 0.966], ["O", 0.8239, 0.3913, 0.6995], ["O", 0.0829, 0.5022, 0.9077], ["Hf", 0.8268, 0.846, 0.9319], ["Hf", 0.1532, 0.6777, 0.9327], ["O", 0.183, 0.3281, 0.9052], ["O", 0.2458, 0.9362, 0.6904], ["O", 0.8855, 0.813, 0.7584], ["O", 0.508, 0.0102, 0.9628], ["O", 0.334, 0.1445, 0.9638], ["Hf", 0.3769, 0.9659, 0.8746], ["Hf", 0.8019, 0.5328, 0.7873], ["Hf", 0.4206, 0.0673, 0.7753], ["O", 0.4438, 0.8989, 0.7571], ["O", 0.3046, 0.3926, 0.8006], ["O", 0.2333, 0.2323, 0.7537], ["O", 0.1685, 0.8478, 0.6376], ["O", 0.0477, 0.339, 0.6997], ["O", 0.7448, 0.1003, 0.8484], ["Hf", 0.3912, 0.4627, 0.8983], ["O", 0.2242, 0.9741, 0.7516], ["O", 0.2923, 0.5189, 0.8606], ["O", 0.7285, 0.3791, 0.8192], ["O", 0.1641, 0.3457, 0.6371], ["Hf", 0.4313, 0.5572, 0.8266], ["Hf", 0.4519, 0.3868, 0.7677], ["Hf", 0.5957, 0.9021, 0.7316], ["O", 0.6745, 0.3495, 0.641], ["O", 0.656, 0.7702, 0.7117], ["O", 0.6494, 0.3286, 0.966], ["O", 0.9993, 0.9843, 0.9636]]}, "structure_after_r2scan": {"lattice_angstrom": [[9.228, 5.328, 0.0], [-9.228, 5.328, 0.0], [0.0, 0.0, 45.527]], "sites_fractional": [["Si", 0.9927, 0.4953, 0.6006], ["Si", 0.1615, 0.8351, 0.6012], ["Si", 0.9961, 0.9996, 0.6018], ["Si", 0.1626, 0.3313, 0.601], ["Si", 0.3295, 0.664, 0.6018], ["Si", 0.332, 0.1687, 0.6034], ["Si", 0.4978, 0.4985, 0.6024], ["Si", 0.6628, 0.8318, 0.6037], ["Si", 0.492, 0.9948, 0.6022], ["Si", 0.6656, 0.3328, 0.6027], ["Si", 0.8327, 0.6662, 0.6011], ["Si", 0.8285, 0.1643, 0.6037], ["C", 0.1627, 0.6659, 0.5889], ["C", 0.3297, 0.0006, 0.5885], ["C", 0.1651, 0.1658, 0.5885], ["C", 0.3318, 0.4993, 0.5883], ["C", 0.496, 0.8309, 0.5886], ["C", 0.4991, 0.3331, 0.5889], ["C", 0.6644, 0.6659, 0.589], ["C", 0.8292, 0.9987, 0.5891], ["C", 0.6612, 0.1638, 0.5894], ["C", 0.8291, 0.4976, 0.5876], ["C", 0.9969, 0.8336, 0.5875], ["C", 0.9952, 0.3303, 0.5879], ["Si", 0.1662, 0.6666, 0.5468], ["Si", 0.3328, 0.0005, 0.5469], ["Si", 0.1666, 0.1663, 0.5469], ["Si", 0.3335, 0.5002, 0.5467], ["Si", 0.4995, 0.8328, 0.547], ["Si", 0.5, 0.3332, 0.5471], ["Si", 0.6662, 0.6666, 0.5471], ["Si", 0.8323, 0.9997, 0.5473], ["Si", 0.6656, 0.1661, 0.5473], ["Si", 0.832, 0.499, 0.5464], ["Si", 0.9995, 0.8335, 0.5464], ["Si", 0.9986, 0.3321, 0.5467], ["C", 0.1667, 0.5, 0.5329], ["C", 0.3333, 0.8333, 0.5329], ["C", 0.1667, 1.0, 0.5329], ["C", 0.3333, 0.3333, 0.5329], ["C", 0.5, 0.6667, 0.5329], ["C", 0.5, 0.1667, 0.5329], ["C", 0.6667, 0.5, 0.5329], ["C", 0.8333, 0.8333, 0.5329], ["C", 0.6667, 1.0, 0.5329], ["C", 0.8333, 0.3333, 0.5329], ["C", 0.0, 0.6667, 0.5329], ["C", 0.0, 0.1667, 0.5329], ["Si", 0.1667, 0.5, 0.4913], ["Si", 0.3333, 0.8333, 0.4913], ["Si", 0.1667, 1.0, 0.4913], ["Si", 0.3333, 0.3333, 0.4913], ["Si", 0.5, 0.6667, 0.4913], ["Si", 0.5, 0.1667, 0.4913], ["Si", 0.6667, 0.5, 0.4913], ["Si", 0.8333, 0.8333, 0.4913], ["Si", 0.6667, 1.0, 0.4913], ["Si", 0.8333, 0.3333, 0.4913], ["Si", 0.0, 0.6667, 0.4913], ["Si", 0.0, 0.1667, 0.4913], ["C", 0.1667, 0.6667, 0.4775], ["C", 0.3333, 0.0, 0.4775], ["C", 0.1667, 0.1667, 0.4775], ["C", 0.3333, 0.5, 0.4775], ["C", 0.5, 0.8333, 0.4775], ["C", 0.5, 0.3333, 0.4775], ["C", 0.6667, 0.6667, 0.4775], ["C", 0.8333, 0.0, 0.4775], ["C", 0.6667, 0.1667, 0.4775], ["C", 0.8333, 0.5, 0.4775], ["C", 0.0, 0.8333, 0.4775], ["C", 0.0, 0.3333, 0.4775], ["Si", 0.1667, 0.6667, 0.436], ["Si", 0.3333, 0.0, 0.436], ["Si", 0.1667, 0.1667, 0.436], ["Si", 0.3333, 0.5, 0.436], ["Si", 0.5, 0.8333, 0.436], ["Si", 0.5, 0.3333, 0.436], ["Si", 0.6667, 0.6667, 0.436], ["Si", 0.8333, 0.0, 0.436], ["Si", 0.6667, 0.1667, 0.436], ["Si", 0.8333, 0.5, 0.436], ["Si", 0.0, 0.8333, 0.436], ["Si", 0.0, 0.3333, 0.436], ["C", 1.0, 0.5, 0.4223], ["C", 0.1667, 0.8333, 0.4223], ["C", 0.0, 0.0, 0.4223], ["C", 0.1667, 0.3333, 0.4223], ["C", 0.3333, 0.6667, 0.4223], ["C", 0.3333, 0.1667, 0.4223], ["C", 0.5, 0.5, 0.4223], ["C", 0.6667, 0.8333, 0.4223], ["C", 0.5, 1.0, 0.4223], ["C", 0.6667, 0.3333, 0.4223], ["C", 0.8333, 0.6667, 0.4223], ["C", 0.8333, 0.1667, 0.4223], ["Si", 1.0, 0.5, 0.3807], ["Si", 0.1667, 0.8333, 0.3807], ["Si", 0.0, 0.0, 0.3807], ["Si", 0.1667, 0.3333, 0.3807], ["Si", 0.3333, 0.6667, 0.3807], ["Si", 0.3333, 0.1667, 0.3807], ["Si", 0.5, 0.5, 0.3807], ["Si", 0.6667, 0.8333, 0.3807], ["Si", 0.5, 1.0, 0.3807], ["Si", 0.6667, 0.3333, 0.3807], ["Si", 0.8333, 0.6667, 0.3807], ["Si", 0.8333, 0.1667, 0.3807], ["C", 0.1667, 0.6667, 0.3669], ["C", 0.3333, 0.0, 0.3669], ["C", 0.1667, 0.1667, 0.3669], ["C", 0.3333, 0.5, 0.3669], ["C", 0.5, 0.8333, 0.3669], ["C", 0.5, 0.3333, 0.3669], ["C", 0.6667, 0.6667, 0.3669], ["C", 0.8333, 0.0, 0.3669], ["C", 0.6667, 0.1667, 0.3669], ["C", 0.8333, 0.5, 0.3669], ["C", 0.0, 0.8333, 0.3669], ["C", 0.0, 0.3333, 0.3669], ["H", 0.1667, 0.6667, 0.3434], ["H", 0.3333, 0.0, 0.3434], ["H", 0.1667, 0.1667, 0.3434], ["H", 0.3333, 0.5, 0.3434], ["H", 0.5, 0.8333, 0.3434], ["H", 0.5, 0.3333, 0.3434], ["H", 0.6667, 0.6667, 0.3434], ["H", 0.8333, 0.0, 0.3434], ["H", 0.6667, 0.1667, 0.3434], ["H", 0.8333, 0.5, 0.3434], ["H", 0.0, 0.8333, 0.3434], ["H", 0.0, 0.3333, 0.3434], ["Si", 0.0045, 0.4996, 0.9999], ["Si", 0.1713, 0.8348, 0.0016], ["Si", 0.0017, 0.9985, 0.9999], ["Si", 0.1713, 0.3343, 1.0], ["Si", 0.3362, 0.6705, 0.9982], ["Si", 0.3356, 0.1643, 0.9997], ["Si", 0.5067, 0.5027, 0.999], ["Si", 0.6685, 0.8329, 0.0], ["Si", 0.5035, 0.0018, 0.9996], ["Si", 0.6657, 0.332, 0.0014], ["Si", 0.835, 0.6689, 0.0002], ["Si", 0.8394, 0.1709, 0.9988], ["C", 0.1694, 0.6668, 0.0136], ["C", 0.3377, 0.0008, 0.0143], ["C", 0.1688, 0.1655, 0.013], ["C", 0.3383, 0.5037, 0.0121], ["C", 0.5024, 0.8346, 0.0129], ["C", 0.4993, 0.3329, 0.0139], ["C", 0.6699, 0.6688, 0.0143], ["C", 0.8358, 0.0012, 0.0127], ["C", 0.6702, 0.167, 0.0134], ["C", 0.8359, 0.5007, 0.0128], ["C", 0.0026, 0.8335, 0.014], ["C", 0.0041, 0.3347, 0.0141], ["Si", 0.1673, 0.6662, 0.0552], ["Si", 0.3345, 0.0004, 0.0555], ["Si", 0.167, 0.1662, 0.055], ["Si", 0.3344, 0.5012, 0.0545], ["Si", 0.5001, 0.8333, 0.0549], ["Si", 0.4991, 0.333, 0.0552], ["Si", 0.667, 0.667, 0.0553], ["Si", 0.8338, 0.0003, 0.0548], ["Si", 0.6672, 0.1663, 0.0551], ["Si", 0.8339, 0.5002, 0.055], ["Si", 0.0, 0.8332, 0.0554], ["Si", 0.0005, 0.3335, 0.0552], ["C", 0.1667, 0.5, 0.069], ["C", 0.3333, 0.8333, 0.069], ["C", 0.1667, 1.0, 0.069], ["C", 0.3333, 0.3333, 0.069], ["C", 0.5, 0.6667, 0.069], ["C", 0.5, 0.1667, 0.069], ["C", 0.6667, 0.5, 0.069], ["C", 0.8333, 0.8333, 0.069], ["C", 0.6667, 1.0, 0.069], ["C", 0.8333, 0.3333, 0.069], ["C", 0.0, 0.6667, 0.069], ["C", 0.0, 0.1667, 0.069], ["Si", 0.1667, 0.5, 0.1106], ["Si", 0.3333, 0.8333, 0.1106], ["Si", 0.1667, 1.0, 0.1106], ["Si", 0.3333, 0.3333, 0.1106], ["Si", 0.5, 0.6667, 0.1106], ["Si", 0.5, 0.1667, 0.1106], ["Si", 0.6667, 0.5, 0.1106], ["Si", 0.8333, 0.8333, 0.1106], ["Si", 0.6667, 1.0, 0.1106], ["Si", 0.8333, 0.3333, 0.1106], ["Si", 0.0, 0.6667, 0.1106], ["Si", 0.0, 0.1667, 0.1106], ["C", 0.1667, 0.6667, 0.1245], ["C", 0.3333, 0.0, 0.1245], ["C", 0.1667, 0.1667, 0.1245], ["C", 0.3333, 0.5, 0.1245], ["C", 0.5, 0.8333, 0.1245], ["C", 0.5, 0.3333, 0.1245], ["C", 0.6667, 0.6667, 0.1245], ["C", 0.8333, 0.0, 0.1245], ["C", 0.6667, 0.1667, 0.1245], ["C", 0.8333, 0.5, 0.1245], ["C", 0.0, 0.8333, 0.1245], ["C", 0.0, 0.3333, 0.1245], ["Si", 0.1667, 0.6667, 0.1659], ["Si", 0.3333, 0.0, 0.1659], ["Si", 0.1667, 0.1667, 0.1659], ["Si", 0.3333, 0.5, 0.1659], ["Si", 0.5, 0.8333, 0.1659], ["Si", 0.5, 0.3333, 0.1659], ["Si", 0.6667, 0.6667, 0.1659], ["Si", 0.8333, 0.0, 0.1659], ["Si", 0.6667, 0.1667, 0.1659], ["Si", 0.8333, 0.5, 0.1659], ["Si", 0.0, 0.8333, 0.1659], ["Si", 0.0, 0.3333, 0.1659], ["C", 1.0, 0.5, 0.1796], ["C", 0.1667, 0.8333, 0.1796], ["C", 0.0, 0.0, 0.1796], ["C", 0.1667, 0.3333, 0.1796], ["C", 0.3333, 0.6667, 0.1796], ["C", 0.3333, 0.1667, 0.1796], ["C", 0.5, 0.5, 0.1796], ["C", 0.6667, 0.8333, 0.1796], ["C", 0.5, 1.0, 0.1796], ["C", 0.6667, 0.3333, 0.1796], ["C", 0.8333, 0.6667, 0.1796], ["C", 0.8333, 0.1667, 0.1796], ["Si", 1.0, 0.5, 0.2212], ["Si", 0.1667, 0.8333, 0.2212], ["Si", 0.0, 0.0, 0.2212], ["Si", 0.1667, 0.3333, 0.2212], ["Si", 0.3333, 0.6667, 0.2212], ["Si", 0.3333, 0.1667, 0.2212], ["Si", 0.5, 0.5, 0.2212], ["Si", 0.6667, 0.8333, 0.2212], ["Si", 0.5, 1.0, 0.2212], ["Si", 0.6667, 0.3333, 0.2212], ["Si", 0.8333, 0.6667, 0.2212], ["Si", 0.8333, 0.1667, 0.2212], ["C", 0.1667, 0.6667, 0.2351], ["C", 0.3333, 0.0, 0.2351], ["C", 0.1667, 0.1667, 0.2351], ["C", 0.3333, 0.5, 0.2351], ["C", 0.5, 0.8333, 0.2351], ["C", 0.5, 0.3333, 0.2351], ["C", 0.6667, 0.6667, 0.2351], ["C", 0.8333, 0.0, 0.2351], ["C", 0.6667, 0.1667, 0.2351], ["C", 0.8333, 0.5, 0.2351], ["C", 0.0, 0.8333, 0.2351], ["C", 0.0, 0.3333, 0.2351], ["H", 0.1667, 0.6667, 0.2586], ["H", 0.3333, 0.0, 0.2586], ["H", 0.1667, 0.1667, 0.2586], ["H", 0.3333, 0.5, 0.2586], ["H", 0.5, 0.8333, 0.2586], ["H", 0.5, 0.3333, 0.2586], ["H", 0.6667, 0.6667, 0.2586], ["H", 0.8333, 0.0, 0.2586], ["H", 0.6667, 0.1667, 0.2586], ["H", 0.8333, 0.5, 0.2586], ["H", 0.0, 0.8333, 0.2586], ["H", 0.0, 0.3333, 0.2586], ["O", 0.8164, 0.1639, 0.6391], ["O", 0.4728, 0.9765, 0.6387], ["O", 0.476, 0.6663, 0.9068], ["Hf", 0.7709, 0.6768, 0.7221], ["O", 0.3303, 0.0633, 0.9095], ["Hf", 0.1579, 0.9776, 0.9354], ["O", 0.8286, 0.6728, 0.9638], ["O", 0.3942, 0.192, 0.8051], ["Hf", 0.0245, 0.3264, 0.9372], ["O", 0.3341, 0.6376, 0.8029], ["O", 0.1994, 0.9391, 0.8576], ["O", 0.535, 0.1652, 0.8615], ["Hf", 0.6785, 0.4976, 0.9365], ["O", 0.7361, 0.6618, 0.9093], ["Hf", 0.1217, 0.4526, 0.6648], ["O", 0.0974, 0.1872, 0.8479], ["Hf", 0.0953, 0.1874, 0.7905], ["O", 0.0561, 0.9822, 0.802], ["Hf", 0.7432, 0.2111, 0.8836], ["O", 0.3969, 0.3253, 0.7046], ["Hf", 0.2995, 0.8121, 0.6664], ["O", 0.4783, 0.85, 0.6909], ["O", 0.6457, 0.8358, 0.7718], ["O", 0.1131, 0.6351, 0.6806], ["O", 0.5653, 0.4786, 0.8024], ["O", 0.338, 0.6927, 0.9616], ["O", 0.8514, 0.8749, 0.8452], ["Hf", 0.4913, 0.8425, 0.8031], ["O", 0.7238, 0.0791, 0.7172], ["O", 0.6666, 0.8315, 0.9634], ["O", 0.8959, 0.3461, 0.8544], ["O", 0.2997, 0.5067, 0.6887], ["O", 0.0087, 0.9818, 0.9049], ["O", 0.4956, 0.4927, 0.639], ["Hf", 0.2121, 0.3281, 0.7173], ["Hf", 0.8737, 0.28, 0.728], ["Hf", 0.08, 0.3485, 0.8689], ["O", 0.8245, 0.3263, 0.7677], ["O", 0.5332, 0.5115, 0.9639], ["O", 0.5665, 0.0398, 0.9073], ["Hf", 0.8814, 0.5577, 0.6687], ["O", 0.856, 0.187, 0.9632], ["Tm", 0.1576, 0.5036, 0.7765], ["O", 0.4836, 0.2132, 0.7494], ["O", 0.2752, 0.8703, 0.802], ["O", 0.1395, 0.1037, 0.6986], ["Hf", 0.3237, 0.109, 0.7174], ["Hf", 0.0769, 0.9396, 0.6702], ["O", 0.1703, 0.3315, 0.9644], ["Hf", 0.8125, 0.214, 0.814], ["O", 0.025, 0.6096, 0.7711], ["Hf", 0.0478, 0.9912, 0.8609], ["O", 0.9382, 0.7552, 0.6925], ["O", 0.675, 0.5091, 0.7507], ["Hf", 0.5383, 0.3112, 0.834], ["Hf", 0.5156, 0.8426, 0.9321], ["O", 0.6808, 0.5268, 0.6861], ["O", 0.4846, 0.3557, 0.9181], ["Hf", 0.5129, 0.1723, 0.9339], ["Tm", 0.5166, 0.6621, 0.6694], ["O", 0.5942, 0.0698, 0.7994], ["Hf", 0.0896, 0.8234, 0.7817], ["Tm", 0.6589, 0.8583, 0.8657], ["O", 0.5064, 0.1677, 0.689], ["Tm", 0.6478, 0.0987, 0.6695], ["O", 0.6002, 0.7414, 0.8231], ["Hf", 0.5076, 0.3325, 0.6666], ["O", 0.6472, 0.822, 0.6392], ["O", 0.3506, 0.4881, 0.7474], ["O", 0.0539, 0.7761, 0.9185], ["O", 0.7142, 0.9127, 0.911], ["O", 0.037, 0.3417, 0.8086], ["O", 0.882, 0.6938, 0.8045], ["O", 0.9799, 0.4854, 0.6369], ["O", 0.7093, 0.3337, 0.9128], ["O", 0.9149, 0.2116, 0.9008], ["Hf", 0.8147, 0.8482, 0.798], ["O", 0.3441, 0.1821, 0.6395], ["O", 0.3197, 0.6581, 0.6392], ["O", 0.0197, 0.4998, 0.9633], ["O", 0.8498, 0.6637, 0.6365], ["O", 0.3281, 0.8066, 0.9089], ["O", 0.9984, 0.9948, 0.6375], ["O", 0.4853, 0.435, 0.8587], ["O", 0.8721, 0.0697, 0.7948], ["O", 0.4623, 0.8611, 0.8487], ["O", 0.0564, 0.2986, 0.7513], ["O", 0.1778, 0.8388, 0.9656], ["O", 0.838, 0.3915, 0.6984], ["O", 0.0826, 0.4974, 0.9077], ["Hf", 0.8273, 0.8416, 0.9322], ["Hf", 0.1515, 0.6736, 0.9327], ["O", 0.1885, 0.3266, 0.906], ["O", 0.2483, 0.9354, 0.6903], ["O", 0.8909, 0.8093, 0.7555], ["O", 0.508, 0.007, 0.9628], ["O", 0.3337, 0.1428, 0.9634], ["Hf", 0.3761, 0.9546, 0.8743], ["Hf", 0.8028, 0.5034, 0.783], ["Hf", 0.4159, 0.0516, 0.7787], ["O", 0.4396, 0.8818, 0.758], ["O", 0.2888, 0.3695, 0.7991], ["O", 0.2324, 0.2035, 0.7535], ["O", 0.162, 0.845, 0.6379], ["O", 0.0289, 0.3039, 0.6965], ["O", 0.742, 0.0738, 0.8495], ["Hf", 0.3955, 0.4604, 0.8975], ["O", 0.2293, 0.9564, 0.751], ["O", 0.2873, 0.4999, 0.8597], ["O", 0.73, 0.3637, 0.8169], ["O", 0.1589, 0.3386, 0.6364], ["Hf", 0.4214, 0.5324, 0.8254], ["Hf", 0.4397, 0.3756, 0.7654], ["Hf", 0.5838, 0.8807, 0.7318], ["O", 0.6715, 0.3398, 0.64], ["O", 0.6382, 0.7437, 0.7116], ["O", 0.6519, 0.3273, 0.9655], ["O", 0.0002, 0.9829, 0.9632]]}, "definitions": "The barrier for holes is the channel's valence edge less the insulator's, and that for electrons is the insulator's conduction edge less the channel's. By our own rule, the glass's valence edge passes over one filled level for every 20 anions, which in oxides usually puts it 0.2 to 0.7 eV under the highest, and with nitrogen can put it further. Its conduction edge passes over up to as many empty levels that are spread over fewer than ten atoms.", "run_times": ["r²SCAN and HSE06 on the channel's crystal in our DFT code (8 atoms): 8 s on 16 vCPUs (Intel Xeon).", "melt, quench and vibrations of the glass with PET-MAD, 6 runs (106 atoms): 1,986 to 2,251 s each on 4 vCPUs (AMD EPYC).", "r²SCAN relaxation of the glass in our DFT code, 6 runs (106 atoms): 213 to 810 s each on 16 vCPUs (AMD EPYC, Intel Xeon).", "levels of the glass in our DFT code, once with HSE06 and twice with dielectric-dependent PBE0, 6 runs (106 atoms): 457 to 835 s each on 16 vCPUs (AMD EPYC, Intel Xeon).", "melt and quench of the insulator on the channel with PET-MAD, 10 runs (286 atoms): 1,159 to 1,837 s each on 16 vCPUs (AMD EPYC).", "r²SCAN relaxation of the stack in our DFT code, 10 runs (382 atoms): 309 to 1,079 s each on 16 vCPUs (AMD EPYC, Intel Xeon)."]}